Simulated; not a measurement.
{"formula": "BiAtBr4", "space_group": "C2/c", "property": "electric field gradients and quadrupole couplings", "method": {"name": "r²SCAN+rVV10", "program": "dft", "known_error": "In our tests on 74 crystals, 83 quadrupole couplings of various elements lay typically 10% from the measured ones, and within 25% four times in five, though small ones can be far off."}, "notes": ["The gradients are for atoms at rest. Vzz is the tensor's principal value of largest size. A coupling is the size of eQVzz/h, for the isotope's tabulated quadrupole moment Q (Stone, IAEA, INDC(NDS)-0833, 2021, and for Bi arXiv:2503.19488). A site's number counts its element's sites in the structure's order. The gradients are calculated with harder PAW data than usual, which can change the gradients at elements other than Bi by about a tenth.", "Spin–orbit coupling is left out, which can move the gradients at and beside Bi and At. In our tests it moved some heavy elements' by next to nothing, and Bi's in Bi₂Se₃ by over half.", "The remaining notes are on the crystal's structure and ground state.", "Nearly all the compounds of At from which the hull is built are copies of like elements' compounds, so a missing competing phase is likelier than usual.", "Spin–orbit coupling, left out unless a result names it, is strong in At. In our r²SCAN tests it raised four astatides' formation energies by 0.2 eV per At atom, lowered KAtF₄'s by as much, and narrowed the astatides' gaps by up to 0.9 eV.", "The ground state's two gaps alone don't show whether spin–orbit coupling has inverted the bands.", "Without spin–orbit coupling, the gap in r²SCAN+rVV10 of a compound of Pb, Bi or Po can be far wider than the real one, as it is in PbTe and Bi₂Te₃.", "With spin–orbit coupling a gap in r²SCAN+rVV10 is usually too narrow, unless the bands are inverted, so it needn't be nearer the real one than the gap without."], "caution": "Some of these results are doubtful; see the notes after them.", "values": {"sites": {"Bi": {"Vzz_1e21_V_per_m2": 7.38, "asymmetry": 0.07, "Vzz_axis": "at 64° to its shortest bond (to Br)", "isotope": "209Bi", "quadrupole_coupling_size_MHz": 75.3, "highest_NQR_line_MHz": 12.6}, "At": {"Vzz_1e21_V_per_m2": 373, "asymmetry": 0.01}, "Br1": {"Vzz_1e21_V_per_m2": 34.9, "asymmetry": 0.91, "isotope": "79Br", "quadrupole_coupling_size_MHz": 261, "highest_NQR_line_MHz": 147}, "Br2": {"Vzz_1e21_V_per_m2": -26.6, "asymmetry": 0.38, "isotope": "79Br", "quadrupole_coupling_size_MHz": 198, "highest_NQR_line_MHz": 101}}}, "structure": {"cell": {"a": 6.575, "b": 20.607, "c": 6.996, "beta": 92.88}, "sites": [["Bi", "4e", 0, 0.0591, 0.25], ["At", "4e", 0, 0.6652, 0.25], ["Br", "8f", 0.1538, 0.1623, 0.0022], ["Br", "8f", 0.2565, 0.0344, 0.5939]], "relaxed_in": "r²SCAN+rVV10", "starting_structure": "a guess, made by putting other elements into another crystal's structure, with its cell estimated from like compounds, by learned potentials and a fit to DFT's volumes"}, "ground_state": {"method": "r²SCAN+rVV10", "program": "dft", "energy_above_hull_meV_per_atom": 51, "magnetic_order": "none"}, "notes_on_the_results": {"notes": ["By Löwdin's projections, Bi's p orbital along the axis of Vzz holds 0.66 electrons, and the two across it 0.68 each on average. These counts move charge from anions to cations, so they compare only between sites with like neighbours, and to about 0.03 electron. In our tests an imbalance of under 0.2 electron followed the gradient poorly.", "Where the asymmetry is near 1, Vzz's sign and axis say little.", "The remaining notes are on the crystal's structure and ground state.", "The crystal's relaxation moved far from the starting structure."]}, "run_times": {"this_property": ["r²SCAN+rVV10 single point with electric field gradients (12 atoms, 108 k-points, 800 eV cutoff): 20 s on 16 vCPUs (AMD EPYC).", "r²SCAN+rVV10 single point (12 atoms, 108 k-points): 27 s on 16 vCPUs (Intel Xeon).", "Together these used 13 vCPU-minutes."]}}